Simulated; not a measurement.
{"formula": "Cu2CoFe3(PO4)6", "space_group": "P1", "property": "plasma frequency and Fermi velocity", "method": {"name": "r²SCAN+U (U = 3 eV on Cu, 2.3 eV on Co and 2.5 eV on Fe)", "program": "The DFT code and BoltzTraP2 26.3.1", "known_error": "In our tests on 28 metals, its plasma frequencies missed the measured ones by 13% in the median and were mostly too high, most of all in the magnets Fe and FeSn, at 1.7 and 2.6 times the measured."}, "notes": ["BoltzTraP2 interpolated the bands from 1922 irreducible k-points. The sums over the Fermi surface are at 300 K, without spin–orbit coupling. The plasma frequency is Drude's, unscreened. All electrons are taken to have one mean free path λ, which isn't calculated. Correlations that make electrons heavier are left out.", "These figures depend on the U, and this method can leave a real Mott insulator metallic.", "These are the figures of the magnetic order that is given, and can change much with that order.", "The remaining notes are on the crystal's structure and ground state.", "r²SCAN+U can choose the wrong magnetic order, or give one to a crystal that really has none.", "With a U, an order of the d orbitals can distort a crystal far more than it really does."], "caution": "The crystal's structure or ground state is in some doubt; see the notes after the results.", "structure": {"cell": {"a": 8.247, "b": 8.336, "c": 8.533, "alpha": 117.76, "beta": 92.53, "gamma": 118.09}, "sites": [["Cu", "1a", 0, 0, 0], ["Cu", "1a", 0.4959, 0.9899, 0.4865], ["Co", "1a", 0.852, 0.2766, 0.1409], ["Fe", "1a", 0.1398, 0.7011, 0.8409], ["Fe", "1a", 0.3583, 0.2878, 0.643], ["Fe", "1a", 0.6393, 0.7048, 0.3489], ["P", "1a", 0.0589, 0.7822, 0.5236], ["P", "1a", 0.2413, 0.4775, 0.0305], ["P", "1a", 0.4534, 0.1992, 0.2419], ["P", "1a", 0.5463, 0.7872, 0.7435], ["P", "1a", 0.7561, 0.5278, 0.9646], ["P", "1a", 0.9437, 0.2046, 0.4596], ["O", "1a", 0.0222, 0.5679, 0.3713], ["O", "1a", 0.0654, 0.8137, 0.7181], ["O", "1a", 0.0786, 0.2962, 0.0475], ["O", "1a", 0.1046, 0.1782, 0.5118], ["O", "1a", 0.1731, 0.5997, 0.9885], ["O", "1a", 0.2532, 0.0288, 0.081], ["O", "1a", 0.2602, 0.9661, 0.5494], ["O", "1a", 0.3116, 0.3675, 0.8809], ["O", "1a", 0.3886, 0.8123, 0.8139], ["O", "1a", 0.3989, 0.6583, 0.2261], ["O", "1a", 0.4488, 0.1657, 0.4065], ["O", "1a", 0.4991, 0.4232, 0.3073], ["O", "1a", 0.5054, 0.5629, 0.6725], ["O", "1a", 0.5555, 0.8269, 0.5826], ["O", "1a", 0.5938, 0.3329, 0.7732], ["O", "1a", 0.6117, 0.171, 0.1716], ["O", "1a", 0.6935, 0.6478, 0.1156], ["O", "1a", 0.7411, 0.0249, 0.4374], ["O", "1a", 0.7453, 0.9585, 0.906], ["O", "1a", 0.8251, 0.4117, 0.0143], ["O", "1a", 0.8948, 0.8103, 0.4853], ["O", "1a", 0.9114, 0.6974, 0.9333], ["O", "1a", 0.9375, 0.1714, 0.2666], ["O", "1a", 0.9775, 0.4201, 0.6103]], "relaxed_in": "r²SCAN+U (U = 3 eV on Cu, 2.3 eV on Co and 2.5 eV on Fe)", "starting_structure": "a calculated one from the Materials Project"}, "values": {"plasma_frequency_eV": 0.51, "rms_fermi_velocity_1e5_m_per_s": 0.79, "resistivity_times_mean_free_path_1e-16_ohm_m2": 163, "lowest_plasma_frequency_eV": 0.31, "highest_plasma_frequency_eV": 0.65, "resistivity_times_mean_free_path_along_best_axis_1e-16_ohm_m2": 109, "resistivity_times_mean_free_path_along_worst_axis_1e-16_ohm_m2": 357, "spin_polarisation_of_current_percent": 91}, "ground_state": {"method": "r²SCAN+U", "program": "dft", "energy_above_hull_meV_per_atom": 96, "magnetic_order": "ferrimagnetic", "kind_of_order_is_decided_in_this_method": false}, "notes_on_the_results": {"notes": ["The plasma frequency is 0.65 eV at 25° from [101], 0.50 at 9° from [110] and 0.31 at 25° from [1−1−1], with a root mean square of 0.51.", "The resistivity times λ is 109 × 10⁻¹⁶ Ω m² at 21° from the normal to the ab plane, 156 at 8° from [110] and 357 at 22° from [1−10], with a harmonic mean of 163.", "The mean plasma frequency is 0.50 eV for the majority spin and 0.11 eV for the minority spin, which add in squares. In these sums the two spins have 0.18 and 0.01 states per eV and atom, with root-mean-square velocities of 0.79 and 0.76 × 10⁵ m/s. With one relaxation time, the current's spin polarisation is 91%, in favour of the majority spin.", "The remaining notes are on the crystal's structure and ground state.", "The crystal's relaxation began in space group R3 with 36 atoms in the primitive cell, and didn't keep that symmetry.", "The magnetic order is undecided, since the lowest states are too close to rank with confidence.", "The ground state's Fermi level lies about 0.3 eV below a gap of about 1.3 eV, with 2 holes between them for every 36 atoms.", "The crystal comes out as a metal with its U, which suits insulators: a U favours moments, and an order of charges or orbitals that would open a gap can be missed."]}, "run_times": {"this_property": ["r²SCAN+U single point with band energies, 14 runs (36 atoms, 210 k-points, spin-polarised): from 4.2 min (bands at 106 k-points) to 8.6 min (bands at 320 k-points) on 16 vCPUs (AMD EPYC), summing to 98 min.", "BoltzTraP2, band interpolation and Boltzmann transport, 4 runs (36 atoms): from 4 s (15 bands, 106 irreducible k-points) to 16 s (16 bands, 1,922 irreducible k-points) on 4 vCPUs (Intel Xeon), summing to 28 s.", "Together these used 26 vCPU-hours."]}}